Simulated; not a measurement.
{"formula": "Na3Ni2SnO6", "space_group": "P-1", "property": "Bader charges", "method": {"name": "r²SCAN+U (U = 2.4 eV on Ni), with Bader's analysis of the density", "program": "our DFT code", "known_error": "In our tests on over 100 crystals, our DFT code's and VASP's mean charges of an element differed by 0.01 e in the median, and by about 0.3 e at most, in perchlorates, where our DFT code's match a calculation with all the electrons."}, "notes": ["Sites are numbered by element in the order of the structure's list, and are given only where an element's atoms differ by 0.05 e or more.", "A Bader charge is not an oxidation state: in a salt it's usually smaller, and in an alloy it also counts how the atoms share the space.", "Our own script averages the atoms' charges, and gives any maximum of the density on a bond between two like atoms of a non-metal or metalloid to those atoms.", "The values leave out spin–orbit coupling.", "The remaining notes are on the crystal's structure and ground state.", "In our tests on oxides of divalent Mn or Ni, the gap in r²SCAN with a U was mostly too narrow, by up to 1.8 eV.", "r²SCAN+U can choose the wrong magnetic order, or give one to a crystal that really has none."], "caution": "The crystal's structure or ground state is in some doubt; see the notes after the results.", "values": {"mean_charges_e": {"Na": 0.86, "Ni": 1.34, "Sn": 2.47, "O": -1.29}, "charges_of_unlike_sites_e": {"Ni1": 1.28, "Ni2": 1.41, "O1": -1.34, "O2": -1.26, "O3": -1.34, "O4": -1.26, "O5": -1.27, "O6": -1.27}, "mean_basin_volumes_Å3": {"Na": 7.6, "Ni": 8.6, "Sn": 10.0, "O": 13.2}}, "structure": {"cell": {"a": 5.248, "b": 5.25, "c": 10.818, "alpha": 80.02, "beta": 85.78, "gamma": 61.43}, "sites": [["Na", "1a", 0, 0, 0], ["Na", "1g", 0, 0.5, 0.5], ["Na", "2i", 0.3457, 0.3285, 0.9983], ["Na", "2i", 0.3481, 0.8245, 0.5003], ["Ni", "2i", 0.3312, 0.5824, 0.2498], ["Ni", "2i", 0.3324, 0.0824, 0.7498], ["Sn", "2i", 0.0039, 0.2543, 0.2495], ["O", "2i", 0.0033, 0.6144, 0.1412], ["O", "2i", 0.0217, 0.1106, 0.651], ["O", "2i", 0.3264, 0.2169, 0.3574], ["O", "2i", 0.3279, 0.7377, 0.849], ["O", "2i", 0.33, 0.435, 0.6518], ["O", "2i", 0.3501, 0.9529, 0.1521]], "relaxed_in": "r²SCAN+U (U = 2.4 eV on Ni)", "starting_structure": "a calculated one from the Alexandria database"}, "ground_state": {"method": "r²SCAN+U", "program": "our DFT code", "energy_above_hull_meV_per_atom": 11, "magnetic_order": "ferromagnetic", "kind_of_order_is_decided_in_this_method": false}, "notes_on_the_results": {"notes": ["The remaining notes are on the crystal's structure and ground state.", "The crystal's relaxation began in space group C2/m with 12 atoms in the primitive cell, and didn't keep that symmetry.", "The magnetic order is undecided, since the lowest states are too close to rank with confidence."]}, "run_times": {"this_property": ["Our DFT code, r²SCAN+U single point with Bader charges (48 atoms, 200 k-points, spin-polarised): 2.1 min on 32 vCPUs (AMD EPYC)."]}}